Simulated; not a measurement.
{"material": "β-Al₀.₅Ga₁.₅O₃/β-Al₀.₇₅In₀.₂₅GaO₃ on β-Al₀.₇₅Ga₁.₂₅O₃(010)", "family": "junctions of β-Ga₂O₃'s alloys", "design": {"substrate": "beta-Al0.75Ga1.25O3", "face": "010", "first": "beta-Al0.5Ga1.5O3", "second": "beta-Al0.75In0.25GaO3"}, "junction": "β-Al₀.₅Ga₁.₅O₃/β-Al₀.₇₅In₀.₂₅GaO₃ on β-Al₀.₇₅Ga₁.₂₅O₃(010)", "structure": "β-gallia", "substrate": "β-Al₀.₇₅Ga₁.₂₅O₃", "face": "(010)", "method": {"program": "dft", "version": "0.2.0 for most permittivities and relaxations of superlattices", "settings": "PAW at 520 eV. Each layer is relaxed in r²SCAN as a strained bulk crystal. Its band edges are those of a dielectric-dependent hybrid, which is PBE0 with its share of exact exchange set once to the inverse of the layer's electronic permittivity in r²SCAN. r²SCAN adds the shifts from a finer k-mesh and from spin–orbit coupling. The potentials at the atoms of an r²SCAN superlattice line up the two layers, whose middles are held while the interfaces relax, and the barriers are the mean of its two interfaces'."}, "check_against_measurements": {"summary": "The barrier for electrons was compared with 10 measured junctions of β-(Al,Ga)₂O₃ on β-Ga₂O₃ (Bhuiyan et al., 2020, 2021 and 2023; Wakabayashi et al., 2018), each a valence offset from photoemission plus measured gaps, with up to 52% Al, which was rounded to eighths. Its mean error was 0.07 eV in a value and 0.12 eV in a change between two junctions, but nine of the ten come from one laboratory and are uncertain by 0.15 to 0.2 eV, and four are on (100), which isn't offered here since its calculated value depends by up to 0.2 eV on where the alloy's cell is cut. The barrier for holes, on which the type of alignment rests, failed its check, and the face's effect, alloys with In or more Al, other substrates and the gaps are unchecked.", "properties": {"barrier for electrons": {"bar": "met", "least_change_taken_as_resolved": "0.2 eV"}}, "failed": {"barrier for holes": "an error in a change of 0.133 eV, against a bar of 0.06 and 0.125 for predicting no change"}}, "warnings": "An alloy is one small ordered cell, the interfaces are undoped, and the atoms don't vibrate. Whether a layer could be grown, or would relax its strain, separate or take another structure, is untested.", "definitions": "The barrier for electrons is the second layer's conduction edge less the first's, and that for holes is the first's valence edge less the second's. Of the four methods, the last is the result, and the only one that the check against measurements speaks of. The substrate only sets the lattice in the plane. Strain is positive under tension, against a lattice that in an alloy is interpolated linearly between calculated ones.", "barriers_from_the_first_layer_into_the_second_eV": {"r²SCAN": {"electrons": 0.024, "holes": -0.04}, "HSE06": {"electrons": -0.003, "holes": -0.036}, "dielectric-dependent hybrid": {"electrons": 0.016, "holes": 0.004}, "that hybrid with spin–orbit coupling": {"electrons": 0.017, "holes": 0.004}}, "calculated_alignment": "between straddling and staggered, as one barrier is under 0.1 eV", "layers": [{"material": "β-Al₀.₅Ga₁.₅O₃", "is_an_ordered_model_of_an_alloy": true, "strains_along_the_cell_vectors_in_the_plane_percent": [-0.4, -0.46], "principal_strains_in_the_plane_percent": [-0.48, -0.39], "strain_along_the_growth_percent": -0.11, "mean_bonds_A": {"Al–O": 1.936, "Ga–O": 1.984, "Ga–O in tetrahedra": 1.839}, "electronic_permittivity_r2scan": 3.54, "share_of_exact_exchange": 0.282, "orbitals_of_the_edges_r2scan": {"valence": {"O 2p": 0.984, "Ga 3d": 0.011}, "conduction": {"O 2s": 0.31, "O 2p": 0.046, "Al 3s": 0.074, "Ga 4s": 0.559, "Ga 4p": 0.011}}, "gap_eV": {"r²SCAN": 3.432, "HSE06": 4.566, "dielectric-dependent hybrid": 5.623, "that hybrid with spin–orbit coupling": 5.624}, "structure_before_relaxing_A": {"symbols": ["O", "O", "O", "O", "O", "O", "O", "O", "O", "O", "O", "O", "Al", "Al", "Ga", "Ga", "Ga", "Ga", "Ga", "Ga"], "cell": [[5.738, 0.0, 0.0], [-2.903396, 11.732079, 0.0], [0.0, 0.0, 3.014906]], "positions": [[0.15212, 1.935793, 0.0], [2.728206, 2.02965, 0.0], [0.034582, 5.819111, 0.0], [2.800022, 5.912968, 0.0], [0.106397, 9.70243, 0.0], [2.682484, 9.796286, 0.0], [4.25172, 0.046928, 1.507453], [1.558095, 3.83639, 1.507453], [4.134182, 3.930247, 1.507453], [-1.299578, 7.801833, 1.507453], [1.276508, 7.895689, 1.507453], [-1.417117, 11.685151, 1.507453], [2.949113, 3.988907, 0.0], [-0.114509, 7.743172, 0.0], [1.337189, 1.877133, 1.507453], [1.497415, 9.854947, 1.507453], [4.300404, 1.055887, 0.0], [-1.4658, 10.676192, 0.0], [-0.014102, 4.810153, 1.507453], [2.848706, 6.921927, 1.507453]]}, "structure_after_relaxing_A": {"symbols": ["O", "O", "O", "O", "O", "O", "O", "O", "O", "O", "O", "O", "Al", "Al", "Ga", "Ga", "Ga", "Ga", "Ga", "Ga"], "cell": [[5.738, 0.0, 0.0], [-2.903396, 11.732079, 0.0], [0.0, 0.0, 3.003792]], "positions": [[0.145172, 1.975053, -0.0], [2.747461, 2.100324, -0.0], [0.020975, 5.868612, -0.0], [2.813629, 5.863468, 0.0], [0.087143, 9.631755, 0.0], [2.689432, 9.757026, 0.0], [4.25161, 0.029498, 1.501896], [1.592937, 3.879723, 1.501896], [4.094256, 3.966308, 1.501896], [-1.259652, 7.765772, 1.501896], [1.241667, 7.852356, 1.501896], [-1.417006, 11.702582, 1.501896], [2.943081, 4.022011, -0.0], [-0.108477, 7.710068, 0.0], [1.35562, 1.900794, 1.501896], [1.478984, 9.831286, 1.501896], [4.295787, 1.078381, -0.0], [-1.461184, 10.653698, 0.0], [-0.02309, 4.818035, 1.501896], [2.857694, 6.914044, 1.501896]]}}, {"material": "β-Al₀.₇₅In₀.₂₅GaO₃", "is_an_ordered_model_of_an_alloy": true, "strains_along_the_cell_vectors_in_the_plane_percent": [-0.9, -1.48], "principal_strains_in_the_plane_percent": [-1.82, -0.77], "strain_along_the_growth_percent": 0.31, "mean_bonds_A": {"In–O": 2.119, "Al–O": 1.938, "Ga–O in tetrahedra": 1.836}, "electronic_permittivity_r2scan": 3.48, "share_of_exact_exchange": 0.288, "orbitals_of_the_edges_r2scan": {"valence": {"O 2p": 0.982, "Ga 3d": 0.01}, "conduction": {"O 2s": 0.298, "O 2p": 0.074, "In 5s": 0.147, "Al 3s": 0.121, "Ga 4s": 0.347, "Ga 4p": 0.006}}, "gap_eV": {"r²SCAN": 3.417, "HSE06": 4.527, "dielectric-dependent hybrid": 5.643, "that hybrid with spin–orbit coupling": 5.644}, "structure_before_relaxing_A": {"symbols": ["O", "O", "O", "O", "O", "O", "O", "O", "O", "O", "O", "O", "In", "Al", "Al", "Al", "Ga", "Ga", "Ga", "Ga"], "cell": [[5.738, 0.0, 0.0], [-2.903396, 11.732079, 0.0], [0.0, 0.0, 3.060812]], "positions": [[0.15212, 1.935793, 0.0], [2.728206, 2.02965, 0.0], [0.034582, 5.819111, 0.0], [2.800022, 5.912968, 0.0], [0.106397, 9.70243, 0.0], [2.682484, 9.796286, 0.0], [4.25172, 0.046928, 1.530406], [1.558095, 3.83639, 1.530406], [4.134182, 3.930247, 1.530406], [-1.299578, 7.801833, 1.530406], [1.276508, 7.895689, 1.530406], [-1.417117, 11.685151, 1.530406], [2.949113, 3.988907, 0.0], [-0.114509, 7.743172, 0.0], [1.337189, 1.877133, 1.530406], [1.497415, 9.854947, 1.530406], [4.300404, 1.055887, 0.0], [-1.4658, 10.676192, 0.0], [-0.014102, 4.810153, 1.530406], [2.848706, 6.921927, 1.530406]]}, "structure_after_relaxing_A": {"symbols": ["O", "O", "O", "O", "O", "O", "O", "O", "O", "O", "O", "O", "In", "Al", "Al", "Al", "Ga", "Ga", "Ga", "Ga"], "cell": [[5.738, 0.0, 0.0], [-2.903396, 11.732079, 0.0], [0.0, 0.0, 3.046402]], "positions": [[0.154147, 1.784985, 0.0], [2.633471, 1.857868, 0.0], [0.082526, 5.959216, 0.0], [2.841569, 6.10794, 0.0], [0.123079, 9.702111, 0.0], [2.621952, 9.763288, 0.0], [4.238383, -0.061553, 1.523201], [1.440872, 3.721635, 1.523201], [4.325575, 3.874368, 1.523201], [-1.195248, 7.876865, 1.523201], [1.249466, 7.984117, 1.523201], [-1.471905, 11.649473, 1.523201], [2.942853, 4.005837, 0.0], [-0.06472, 7.817503, 0.0], [1.269588, 1.761385, 1.523201], [1.459105, 9.860312, 1.523201], [4.261719, 0.964655, 0.0], [-1.498555, 10.633109, 0.0], [0.041799, 4.928191, 1.523201], [2.890362, 7.129487, 1.523201]]}}], "superlattice": {"thicknesses_A": {"β-Al₀.₅Ga₁.₅O₃": 10.5, "β-Al₀.₇₅In₀.₂₅GaO₃": 10.7}, "atoms_held": [2, 5, 9, 12, 16, 19, 22, 25, 29, 32, 36, 39, 44, 47, 50, 53, 58, 61, 64, 67, 71, 74, 78, 81, 85, 88, 93, 96, 100, 103, 107, 110, 113, 116, 121, 124, 127, 130, 135, 138], "structure_before_relaxing_A": {"symbols": ["O", "O", "O", "O", "O", "O", "O", "O", "O", "O", "O", "O", "O", "O", "O", "O", "O", "O", "O", "O", "O", "O", "O", "O", "O", "O", "O", "O", "O", "O", "O", "O", "O", "O", "O", "O", "O", "O", "O", "O", "O", "O", "Al", "Al", "Al", "Al", "Al", "Al", "Al", "Ga", "Ga", "Ga", "Ga", "Ga", "Ga", "Ga", "Ga", "Ga", "Ga", "Ga", "Ga", "Ga", "Ga", "Ga", "Ga", "Ga", "Ga", "Ga", "Ga", "Ga", "O", "O", "O", "O", "O", "O", "O", "O", "O", "O", "O", "O", "O", "O", "O", "O", "O", "O", "O", "O", "O", "O", "O", "O", "O", "O", "O", "O", "O", "O", "O", "O", "O", "O", "O", "O", "O", "O", "O", "O", "O", "O", "In", "In", "In", "Al", "Al", "Al", "Al", "Al", "Al", "Al", "Al", "Al", "Al", "Al", "Ga", "Ga", "Ga", "Ga", "Ga", "Ga", "Ga", "Ga", "Ga", "Ga", "Ga", "Ga", "Ga", "Ga"], "cell": [[5.738, 0.0, 0.0], [-2.903396, 11.732079, 0.0], [0.0, 0.0, 21.175679]], "positions": [[0.145172, 1.975053, 0.0], [0.145172, 1.975053, 3.003792], [0.145172, 1.975053, 6.007584], [0.145172, 1.975053, 9.011376], [2.747461, 2.100324, 3.003792], [2.747461, 2.100324, 6.007584], [2.747461, 2.100324, 9.011376], [0.020975, 5.868612, 0.0], [0.020975, 5.868612, 3.003792], [0.020975, 5.868612, 6.007584], [0.020975, 5.868612, 9.011376], [2.813629, 5.863468, 3.003792], [2.813629, 5.863468, 6.007584], [2.813629, 5.863468, 9.011376], [0.087143, 9.631755, 0.0], [0.087143, 9.631755, 3.003792], [0.087143, 9.631755, 6.007584], [0.087143, 9.631755, 9.011376], [2.689432, 9.757026, 3.003792], [2.689432, 9.757026, 6.007584], [2.689432, 9.757026, 9.011376], [4.25161, 0.029498, 1.501896], [4.25161, 0.029498, 4.505688], [4.25161, 0.029498, 7.50948], [1.592937, 3.879723, 1.501896], [1.592937, 3.879723, 4.505688], [1.592937, 3.879723, 7.50948], [1.592937, 3.879723, 10.513272], [4.094256, 3.966308, 1.501896], [4.094256, 3.966308, 4.505688], [4.094256, 3.966308, 7.50948], [-1.259652, 7.765772, 1.501896], [-1.259652, 7.765772, 4.505688], [-1.259652, 7.765772, 7.50948], [-1.259652, 7.765772, 10.513272], [1.241667, 7.852356, 1.501896], [1.241667, 7.852356, 4.505688], [1.241667, 7.852356, 7.50948], [-1.417006, 11.702582, 1.501896], [-1.417006, 11.702582, 4.505688], [-1.417006, 11.702582, 7.50948], [-1.417006, 11.702582, 10.513272], [2.943081, 4.022011, 0.0], [2.943081, 4.022011, 3.003792], [2.943081, 4.022011, 6.007584], [2.943081, 4.022011, 9.011376], [-0.108477, 7.710068, 3.003792], [-0.108477, 7.710068, 6.007584], [-0.108477, 7.710068, 9.011376], [1.35562, 1.900794, 1.501896], [1.35562, 1.900794, 4.505688], [1.35562, 1.900794, 7.50948], [1.478984, 9.831286, 1.501896], [1.478984, 9.831286, 4.505688], [1.478984, 9.831286, 7.50948], [1.478984, 9.831286, 10.513272], [4.295787, 1.078381, 0.0], [4.295787, 1.078381, 3.003792], [4.295787, 1.078381, 6.007584], [4.295787, 1.078381, 9.011376], [-1.461184, 10.653698, 3.003792], [-1.461184, 10.653698, 6.007584], [-1.461184, 10.653698, 9.011376], [-0.02309, 4.818035, 1.501896], [-0.02309, 4.818035, 4.505688], [-0.02309, 4.818035, 7.50948], [2.857694, 6.914044, 1.501896], [2.857694, 6.914044, 4.505688], [2.857694, 6.914044, 7.50948], [2.857694, 6.914044, 10.513272], [0.154147, 1.784985, 12.036473], [0.154147, 1.784985, 15.082875], [0.154147, 1.784985, 18.129277], [2.633471, 1.857868, 12.036473], [2.633471, 1.857868, 15.082875], [2.633471, 1.857868, 18.129277], [2.633471, 1.857868, 0.0], [0.082526, 5.959216, 12.036473], [0.082526, 5.959216, 15.082875], [0.082526, 5.959216, 18.129277], [2.841569, 6.10794, 12.036473], [2.841569, 6.10794, 15.082875], [2.841569, 6.10794, 18.129277], [2.841569, 6.10794, 0.0], [0.123079, 9.702111, 12.036473], [0.123079, 9.702111, 15.082875], [0.123079, 9.702111, 18.129277], [2.621952, 9.763288, 12.036473], [2.621952, 9.763288, 15.082875], [2.621952, 9.763288, 18.129277], [2.621952, 9.763288, 0.0], [1.334987, 11.670526, 10.513272], [1.334987, 11.670526, 13.559674], [1.334987, 11.670526, 16.606076], [1.334987, 11.670526, 19.652478], [1.440872, 3.721635, 13.559674], [1.440872, 3.721635, 16.606076], [1.440872, 3.721635, 19.652478], [4.325575, 3.874368, 10.513272], [4.325575, 3.874368, 13.559674], [4.325575, 3.874368, 16.606076], [4.325575, 3.874368, 19.652478], [-1.195248, 7.876865, 13.559674], [-1.195248, 7.876865, 16.606076], [-1.195248, 7.876865, 19.652478], [1.249466, 7.984117, 10.513272], [1.249466, 7.984117, 13.559674], [1.249466, 7.984117, 16.606076], [1.249466, 7.984117, 19.652478], [-1.471905, 11.649473, 13.559674], [-1.471905, 11.649473, 16.606076], [-1.471905, 11.649473, 19.652478], [2.942853, 4.005837, 12.036473], [2.942853, 4.005837, 15.082875], [2.942853, 4.005837, 18.129277], [-0.06472, 7.817503, 12.036473], [-0.06472, 7.817503, 15.082875], [-0.06472, 7.817503, 18.129277], [-0.06472, 7.817503, 0.0], [1.269588, 1.761385, 10.513272], [1.269588, 1.761385, 13.559674], [1.269588, 1.761385, 16.606076], [1.269588, 1.761385, 19.652478], [1.459105, 9.860312, 13.559674], [1.459105, 9.860312, 16.606076], [1.459105, 9.860312, 19.652478], [4.261719, 0.964655, 12.036473], [4.261719, 0.964655, 15.082875], [4.261719, 0.964655, 18.129277], [-1.498555, 10.633109, 12.036473], [-1.498555, 10.633109, 15.082875], [-1.498555, 10.633109, 18.129277], [-1.498555, 10.633109, 0.0], [0.041799, 4.928191, 10.513272], [0.041799, 4.928191, 13.559674], [0.041799, 4.928191, 16.606076], [0.041799, 4.928191, 19.652478], [2.890362, 7.129487, 13.559674], [2.890362, 7.129487, 16.606076], [2.890362, 7.129487, 19.652478]]}, "structure_after_relaxing_A": {"symbols": ["O", "O", "O", "O", "O", "O", "O", "O", "O", "O", "O", "O", "O", "O", "O", "O", "O", "O", "O", "O", "O", "O", "O", "O", "O", "O", "O", "O", "O", "O", "O", "O", "O", "O", "O", "O", "O", "O", "O", "O", "O", "O", "Al", "Al", "Al", "Al", "Al", "Al", "Al", "Ga", "Ga", "Ga", "Ga", "Ga", "Ga", "Ga", "Ga", "Ga", "Ga", "Ga", "Ga", "Ga", "Ga", "Ga", "Ga", "Ga", "Ga", "Ga", "Ga", "Ga", "O", "O", "O", "O", "O", "O", "O", "O", "O", "O", "O", "O", "O", "O", "O", "O", "O", "O", "O", "O", "O", "O", "O", "O", "O", "O", "O", "O", "O", "O", "O", "O", "O", "O", "O", "O", "O", "O", "O", "O", "O", "O", "In", "In", "In", "Al", "Al", "Al", "Al", "Al", "Al", "Al", "Al", "Al", "Al", "Al", "Ga", "Ga", "Ga", "Ga", "Ga", "Ga", "Ga", "Ga", "Ga", "Ga", "Ga", "Ga", "Ga", "Ga"], "cell": [[5.738, 0.0, 0.0], [-2.903396, 11.732079, 0.0], [0.0, 0.0, 21.175679]], "positions": [[0.168416, 1.865383, -0.080023], [0.148549, 1.960216, 2.984943], [0.145172, 1.975053, 6.007584], [0.183187, 1.879972, 9.071838], [2.741981, 2.094716, 2.991212], [2.747461, 2.100324, 6.007584], [2.723721, 2.059202, 9.049747], [0.045349, 5.920338, 0.010288], [0.019672, 5.874922, 3.000526], [0.020975, 5.868612, 6.007584], [0.0444, 5.917216, 8.988675], [2.805653, 5.865009, 2.995019], [2.813629, 5.863468, 6.007584], [2.809684, 5.872952, 9.034151], [0.10051, 9.6585, -0.059702], [0.089014, 9.631536, 2.996907], [0.087143, 9.631755, 6.007584], [0.092137, 9.651331, 9.005814], [2.684361, 9.761559, 2.988819], [2.689432, 9.757026, 6.007584], [2.693919, 9.746459, 9.032515], [4.24805, 0.028529, 1.484743], [4.25161, 0.029498, 4.505688], [4.259823, 0.036468, 7.514212], [1.577236, 3.864186, 1.488752], [1.592937, 3.879723, 4.505688], [1.5856, 3.870991, 7.507589], [1.519525, 3.778658, 10.390811], [4.087131, 3.971049, 1.525364], [4.094256, 3.966308, 4.505688], [4.095055, 3.963214, 7.480637], [-1.266297, 7.784348, 1.488747], [-1.259652, 7.765772, 4.505688], [-1.264557, 7.771923, 7.506695], [-1.234172, 7.82029, 10.515901], [1.246777, 7.873208, 1.483635], [1.241667, 7.852356, 4.505688], [1.245215, 7.863883, 7.507483], [-1.422888, 11.671235, 1.48149], [-1.417006, 11.702582, 4.505688], [-1.413608, 11.690524, 7.510383], [-1.44244, 11.696889, 10.533159], [2.922953, 3.99591, 0.052929], [2.937785, 4.013913, 3.015607], [2.943081, 4.022011, 6.007584], [2.925692, 3.997514, 8.946515], [-0.10999, 7.722147, 2.999305], [-0.108477, 7.710068, 6.007584], [-0.100608, 7.752113, 8.999265], [1.336612, 1.8651, 1.460598], [1.35562, 1.900794, 4.505688], [1.343441, 1.875759, 7.530968], [1.492552, 9.843812, 1.46479], [1.478984, 9.831286, 4.505688], [1.484298, 9.844242, 7.517484], [1.490653, 9.848769, 10.552256], [4.281072, 1.042118, -0.048632], [4.291523, 1.070761, 2.992574], [4.295787, 1.078381, 6.007584], [4.292186, 1.073174, 9.031439], [-1.460126, 10.650508, 2.999838], [-1.461184, 10.653698, 6.007584], [-1.463213, 10.660803, 9.026671], [-0.03139, 4.831703, 1.493638], [-0.02309, 4.818035, 4.505688], [-0.027877, 4.82818, 7.511783], [2.855778, 6.912074, 1.487261], [2.857694, 6.914044, 4.505688], [2.854519, 6.915441, 7.512981], [2.873114, 7.006048, 10.491307], [0.170791, 1.852116, 12.039247], [0.154147, 1.784985, 15.082875], [0.154787, 1.83278, 18.133642], [2.650964, 1.88519, 12.039542], [2.633471, 1.857868, 15.082875], [2.64606, 1.875822, 18.125424], [2.721627, 2.052354, -0.057517], [0.039002, 5.89556, 12.011269], [0.082526, 5.959216, 15.082875], [0.043285, 5.905224, 18.161317], [2.817703, 6.086922, 12.068186], [2.841569, 6.10794, 15.082875], [2.816902, 6.085235, 18.102144], [2.803267, 5.876647, -0.03903], [0.105543, 9.675076, 12.077109], [0.123079, 9.702111, 15.082875], [0.113818, 9.683842, 18.144175], [2.660886, 9.763446, 12.115432], [2.621952, 9.763288, 15.082875], [2.618939, 9.784654, 18.116696], [2.654094, 9.767423, -0.097046], [1.339077, 11.738, 10.521763], [1.33715, 11.676103, 13.556541], [1.334987, 11.670526, 16.606076], [1.330983, 11.678277, 19.649902], [1.461364, 3.728402, 13.542647], [1.440872, 3.721635, 16.606076], [1.511921, 3.773579, 19.772371], [4.200966, 3.928467, 10.294675], [4.321268, 3.859308, 13.537481], [4.325575, 3.874368, 16.606076], [4.191064, 3.935484, 19.868986], [-1.192257, 7.853041, 13.56297], [-1.195248, 7.876865, 16.606076], [-1.232315, 7.811438, 19.655122], [1.238076, 7.894672, 10.521556], [1.242659, 7.971398, 13.565165], [1.249466, 7.984117, 16.606076], [1.250961, 7.939031, 19.644846], [-1.463876, 11.676367, 13.570736], [-1.471905, 11.649473, 16.606076], [-1.440237, 11.701257, 19.639733], [2.973753, 4.018338, 11.97419], [2.942853, 4.005837, 15.082875], [2.968835, 4.009228, 18.180697], [-0.08577, 7.768932, 12.029942], [-0.06472, 7.817503, 15.082875], [-0.079972, 7.778622, 18.146977], [-0.097859, 7.757113, -0.00671], [1.332117, 1.829064, 10.543962], [1.284418, 1.790471, 13.573783], [1.269588, 1.761385, 16.606076], [1.321852, 1.825118, 19.62918], [1.453075, 9.852543, 13.577552], [1.459105, 9.860312, 16.606076], [1.453439, 9.838846, 19.621823], [4.290065, 1.001461, 12.058587], [4.261719, 0.964655, 15.082875], [4.277216, 0.967057, 18.126534], [-1.476823, 10.659067, 12.053127], [-1.498555, 10.633109, 15.082875], [-1.494868, 10.640185, 18.136289], [-1.479917, 10.645331, -0.041149], [0.014603, 4.859642, 10.47437], [0.045179, 4.913061, 13.563197], [0.041799, 4.928191, 16.606076], [0.009242, 4.861807, 19.698624], [2.88607, 7.129678, 13.565638], [2.890362, 7.129487, 16.606076], [2.865657, 7.013201, 19.678949]]}}, "run_times": ["r²SCAN relaxation of a strained layer in the DFT code, 2 runs (20 atoms): 16 to 62 s each on 16 vCPUs (AMD EPYC).", "r²SCAN bands and permittivity of a strained layer in the DFT code, 2 runs (20 atoms): 55 to 152 s each on 16 vCPUs (AMD EPYC).", "r²SCAN, HSE06, dielectric-dependent hybrid and spin–orbit levels of a strained layer in the DFT code, 2 runs (20 atoms): 62 to 67 s each on 16 vCPUs (AMD EPYC).", "r²SCAN relaxation of the superlattice (140 atoms): 100 s on 16 vCPUs (AMD EPYC)."]}